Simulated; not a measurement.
{"formula": "Ba4Ge3S9Cl2", "space_group": "P6_3", "property": "the band gap in LAK, TASK, mTASK or HLE17, semilocal stand-ins for a hybrid", "method": {"name": "a meta-GGA made for gaps, starting from the crystal as relaxed in r²SCAN+rVV10", "program": "VASP 6.6.1", "settings": {"functional": "HLE17"}, "run_in": "HLE17", "in_general": "Each meta-GGA is self-consistent on the ground state's structure and magnetic order, without spin–orbit coupling. Against measured gaps, our mean signed errors for s–p semiconductors and for insulators over 4.5 eV were: TASK +0.1 and −0.5 eV, mTASK +0.4 and +0.5, LAK −0.2 and −2.4, HLE17 −0.3 and −1.7, and r²SCAN −0.6 and −2.5. All were low for oxides with empty d shells, and TASK averaged −0.7 in oxides and fluorides. VASP gives the levels, and our own scripts find the band edges. Any check in GPAW calls Libxc through a wrapper of our own for LAK and HLE17, and makes some of its PAW files afresh.", "caveats": ["HLE17's authors scaled its exchange and correlation empirically, partly to match semiconductors' measured band gaps, and this crystal may have been among those used."]}, "values": {"band_gap_in_HLE17_in_eV": 2.99, "excess_of_the_least_direct_gap_over_the_band_gap_in_HLE17_in_eV": 0.05}, "structure": {"cell": {"a": 9.787, "c": 12.058}, "sites": [["Ba", "2b", "1/3", "2/3", 0], ["Ba", "6c", 0.076, 0.3294, 0.6836], ["Ge", "6c", 0.1154, 0.4459, 0.3524], ["S", "6c", 0.0707, 0.7535, 0.9393], ["S", "6c", 0.0863, 0.4241, 0.1738], ["S", "6c", 0.1147, 0.6635, 0.4164], ["Cl", "2a", 0, 0, 0.2196], ["Cl", "2b", "1/3", "2/3", 0.7411]], "relaxed_in": "r²SCAN+rVV10", "starting_structure": "a measured one from the Crystallography Open Database"}, "notes_on_the_results": {"notes": ["Band gap in HLE17, by VASP, on the structure that r²SCAN+rVV10 gave: 2.99 eV, indirect, from M to Γ. The least direct gap is 3.04 eV, at Γ.", "Band gap in r²SCAN+rVV10 itself, by our DFT code in the ground state: 3.05 eV, indirect, from M to Γ."]}, "run_times": {"this_calculation": ["VASP, HLE17 ground state and band-edge search (36 atoms, 18 k-points): 46 min on 16 vCPUs (AMD EPYC)."]}}